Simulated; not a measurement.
{"formula": "Mg(OH)F", "space_group": "P2_12_12_1", "property": "effective masses", "method": {"name": "r²SCAN without spin–orbit coupling or phonons, as the bare bands' conductivity masses, averaged over each edge's carriers at 300 K", "program": "The DFT code and BoltzTraP2 26.3.1", "known_error": "We have no test on bands as narrow as its holes', whose masses depend strongly on the functional, and whose real carriers often hop as small polarons, while in our tests the electrons' masses of 12 semiconductors were 8% off HSE06's."}, "notes": ["A carrier's mass is the harmonic mean over directions.", "The distance to the next band is the least at one k-point, among the states within 0.1 eV of the edge.", "Coordinates of k are in the reciprocal axes of the conventional cell.", "The remaining notes are on the crystal's structure and ground state.", "The gap in r²SCAN is typically 20 to 30% too narrow, by our tests."], "values": {"electron_mass_mₑ": 0.48, "electron_masses_by_direction_mₑ": {"along c": 0.47, "along b": 0.48, "along a": 0.49}, "electron_density_of_states_mass_mₑ": 0.48, "effective_density_of_conduction_states_at_300_K_per_cm3": 8.2e+18, "conduction_bottom_at": "Γ", "distance_to_the_next_conduction_band_eV": 3.83, "hole_mass_mₑ": 5.0, "hole_masses_by_direction_mₑ": {"along c": 2.8, "along b": 7.2, "along a": 9.7}, "hole_density_of_states_mass_mₑ": 8.4, "effective_density_of_valence_states_at_300_K_per_cm3": 6.1e+20, "valence_top_at": "near k = (0, 0.33, 0)", "distance_to_the_next_valence_band_eV": 0.0}, "structure": {"cell": {"a": 4.546, "b": 5.014, "c": 6.098}, "sites": [["Mg", "4a", 0.2427, 0.0046, 0.1248], ["O", "4a", 0.0002, 0.3511, 0.1231], ["H", "4a", 0.17, 0.468, 0.1226], ["F", "4a", -0.0042, 0.3332, 0.6261]], "relaxed_in": "r²SCAN", "starting_structure": "a calculated one from the Open Quantum Materials Database"}, "ground_state": {"method": "r²SCAN", "program": "dft", "energy_above_hull_meV_per_atom": 0, "magnetic_order": "none"}, "run_times": {"this_property": ["r²SCAN single point with band energies, 3 runs (16 atoms, 72 k-points): from 7 s (bands at 1 k-point) to 22 s (bands at 75 k-points) on 4 vCPUs (Intel Xeon), summing to 42 s.", "r²SCAN single point with band energies, 4 runs (16 atoms, 72 k-points): from 5 s (bands at 200 k-points) to 17 s (bands at 320 k-points) on 16 vCPUs, summing to 52 s.", "BoltzTraP2, band interpolation and Boltzmann transport (16 atoms, 5 bands, 540 irreducible k-points): 23 s on 4 vCPUs (AMD EPYC).", "Together these used 18 vCPU-minutes."]}}